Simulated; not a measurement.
{"formula": "Sr2MnIrO6", "space_group": "I4/m", "property": "relaxed structure and formation energy", "method": {"name": "r²SCAN+U (U = 1.7 eV on Mn)", "program": "our DFT code", "known_error": "On oxides and halides with a U in our tests, it missed measured formation enthalpies by 0.03 eV per atom and volumes by 1% on average. Its competing phases and elements may have used any of our builds. Put on one zero, their energies agreed within 0.13 meV per atom in nine of ten, but about one magnetic run in fifty ended in another state."}, "notes": ["A learned potential took the relaxation's first steps, and DFT finished it. No distortion of lower symmetry was looked for, except any that an order of spins or orbitals brings, so the crystal may be unstable against one.", "The hull is built from a list of measured and predicted phases of these elements, in the same method. Most of those were relaxed by a learned potential and then loosely by DFT, which in a few left the potential's cell as it was.", "The energies of the metals with a U, and of O₂, F₂ and Cl₂, each have a shift that is fitted to measured formation enthalpies.", "The states at the Fermi level are averaged over about 0.1 eV.", "A label such as O1 counts that element's sites, in the structure's order.", "The formation energy is relative to fcc Sr (ferromagnetic in r²SCAN, unlike the real metal; the moments lower that metal by about 8 meV per Sr atom), Mn's fitted energy, fcc Ir and O₂'s fitted energy.", "Our list of phases has no other structure of this formula, so none was compared.", "The magnetic orders were compared without spin–orbit coupling, which is strong on Ir, and can change which is lowest.", "r²SCAN+U can choose the wrong magnetic order, or give one to a crystal that really has none."], "caution": "Some of these results are doubtful; see the notes after them.", "values": {"formation_energy_eV_per_atom": -2.223, "energy_above_hull_meV_per_atom": 19, "band_gap_eV": 0.0, "states_at_fermi_level_per_eV_per_atom": 0.42, "unenhanced_sommerfeld_coefficient_mJ_per_K2_per_mol_of_atoms": 0.98, "density_g_per_cm3": 7.08, "volume_Å3_per_atom": 12.17, "magnetic_order": "antiferromagnetic", "kind_of_order_is_decided_in_this_method": true, "net_moment_μB_per_formula_unit": 0.0, "formation_energy_with_spin_orbit_eV_per_atom": -2.237, "band_gap_with_spin_orbit_eV": 0.0, "states_at_fermi_level_with_spin_orbit_per_eV_per_atom": 0.49, "dimensions_of_bonding": 3, "is_polar": false, "nearest_neighbours_Å": {"Mn–O": 1.93, "Ir–O": 1.94, "Sr–O": 2.58}, "neighbours": {"Sr": "12 O (4 at 2.58, 4 at 2.71 and 4 at 3.10 Å) [distorted SrO₁₂ cuboctahedron]", "Mn": "6 O (4 at 1.93 and 2 at 2.22 Å) [MnO₆ octahedron, uneven bonds]", "Ir": "6 O (2 at 1.94 and 4 at 1.98 Å) [IrO₆ octahedron]", "O1": "1 Ir at 1.94 Å, 1 Mn at 2.22 Å (Ir–O–Mn 180°) and 4 Sr at 2.71 Å", "O2": "1 Mn at 1.93 Å, 1 Ir at 1.98 Å (Mn–O–Ir 157°) and 4 Sr (2 at 2.58 and 2 at 3.10 Å)"}, "shortest_distances_of_other_pairs_Å": {"Sr–Mn": 3.41, "Sr–Ir": 3.41, "Sr–Sr": 3.82, "Mn–Ir": 3.82}, "lowest_mixture_of_other_formulas": [{"formula": "SrIrO3", "space_group": "Cmcm", "share_of_atoms": 0.5, "formation_energy_eV_per_atom": -1.934, "structure_is_by_analogy": true}, {"formula": "SrMnO3", "space_group": "C222_1", "share_of_atoms": 0.5, "formation_energy_eV_per_atom": -2.551, "structure_is_from": "the Materials Project"}], "energy_above_that_mixture_meV_per_atom": 19}, "structure": {"cell": {"a": 5.408, "c": 8.318}, "sites": [["Sr", "4d", 0, 0.5, 0.25], ["Mn", "2a", 0, 0, 0], ["Ir", "2b", 0, 0, 0.5], ["O", "4e", 0, 0, 0.2664], ["O", "8h", 0.1954, 0.2981, 0]], "relaxed_in": "r²SCAN+U (U = 1.7 eV on Mn)", "before_relaxation": {"source": "a calculated one from the Alexandria database", "space_group": "I4/m", "cell": {"a": 5.485, "c": 8.426}, "sites": [["Sr", "4d", 0, 0.5, 0.25], ["Mn", "2a", 0, 0, 0], ["Ir", "2b", 0, 0, 0.5], ["O", "4e", 0, 0, 0.2644], ["O", "8h", 0.1947, 0.3052, 0]]}}, "notes_on_the_results": {"notes": ["The values with spin–orbit coupling rest on a further run, with no atom moved and the spins started along c. All the others leave it out. In our tests on six compounds, our DFT code and VASP differed by 0.01 eV per atom on average in the coupling's effect on the formation energy. The coupling's change in the states at the Fermi level is only rough, above all near a band's edge, since its tetrahedra aren't corrected for the bands' curvature.", "Through its 12 O, Sr shares faces with 6 Sr, 4 Mn and 4 Ir, and corners with 12 Sr. Through its 6 O, Mn shares faces with 8 Sr, and corners with 6 Ir. Through its 6 O, Ir shares faces with 8 Sr, and corners with 6 Mn.", "The Mn and Ir ions lie on a symmetry axis and, by a rough count from the net moment, may have their d level partly filled. Uniform strains that split it led to no clearly lower state, but no run started from a Jahn–Teller distortion that alternates from ion to ion. So r²SCAN+U could have missed a gap that needs such a distortion, or an order of the orbitals or charges.", "Occupations of the d shells' natural orbitals, out of 1 for each spin, with U = 1.7 eV on Mn: Mn, majority 0.99 × 3, 0.96, 0.51 and minority 0.23, 0.13, 0.10, 0.09 × 2.", "The electrons with a U may settle in several states, and this is the lowest that a search found in this cell.", "The crystal comes out as a metal with its U, which suits insulators: a U favours moments, and an order of charges or orbitals that would open a gap can be missed.", "r²SCAN+U can leave a compound of trivalent Mn without a gap, and in another magnetic order, where the real one is an insulating antiferromagnet."]}, "run_times": {"relaxation_and_ground_state": ["The learned potential PET-OMat, first guess at the structure, which DFT may not use (10 atoms): 13 s on 4 vCPUs (AMD EPYC).", "Our DFT code, r²SCAN+U single point, 12 runs (spin-polarised): from 10 s (10 atoms, 75 k-points) to 17 s (20 atoms, 72 k-points, light settings) on 4 vCPUs (AMD EPYC), summing to 2.8 min.", "Our DFT code, r²SCAN+U single point, 10 runs (spin-polarised): from 8 s to 27 s (both of those: 20 atoms, 108 k-points, light settings) on 16 vCPUs (AMD EPYC), summing to 2.3 min.", "Our DFT code, r²SCAN+U search for the lowest filling of the orbitals, 2 runs (spin-polarised, light settings): 9 s (20 atoms, 18 k-points) and 11 s (10 atoms, 3×3×3 k-mesh) on 4 vCPUs (AMD EPYC).", "Our DFT code, r²SCAN+U relaxation, 4 runs (spin-polarised): from 14 s (10 atoms, 300 k-points, 6 steps) to 29 s (20 atoms, 150 k-points, 7 steps) on 16 vCPUs (AMD EPYC), summing to 76 s.", "Our DFT code, r²SCAN+U single point with band energies (20 atoms, 392 k-points, bands at 146 k-points, spin-polarised): 23 s on 16 vCPUs (AMD EPYC).", "Our DFT code, r²SCAN+U single point with density of states (20 atoms, 72 k-points, 576-point k-mesh for the density of states, spin-polarised): 19 s on 16 vCPUs (AMD EPYC).", "Our DFT code, r²SCAN+U+SOC single point with density of states (20 atoms, 72 k-points, 576-point k-mesh for the density of states): 66 s on 16 vCPUs (AMD EPYC).", "Together these used 99 vCPU-minutes."]}}